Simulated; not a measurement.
{"formula": "Na4CuPoO6", "space_group": "C2/c", "property": "refractive index and optical absorption", "method": {"name": "r²SCAN by independent particles, moved to HSE06's gap, without excitons, local fields, phonons or spin–orbit coupling", "program": "dft", "known_error": "We have no test on magnets, and in our tests on 54 other crystals with direct gaps over 1.2 eV, it missed the refractive index measured below the gap by 3% on average."}, "notes": ["The onsets share the error of HSE06's gap. In our tests on nine magnetic oxides of copper, HSE06's gap was always wider than the measured one, by 1.4 eV on average.", "The remaining notes are on the crystal's structure and ground state.", "Nearly all the compounds of Po from which the hull is built are copies of like elements' compounds, so a missing competing phase is likelier than usual.", "r²SCAN can choose the wrong magnetic order, or give one to a crystal that really has none."], "caution": "Some of these results are doubtful; see the notes after them.", "structure": {"cell": {"a": 5.727, "b": 10.026, "c": 10.642, "beta": 104.03}, "sites": [["Na", "4e", 0, 0.2264, 0.25], ["Na", "4e", 0, 0.5667, 0.25], ["Na", "8f", 0.2436, 0.4132, 0.5009], ["Cu", "4c", 0.25, 0.25, 0], ["Po", "4e", 0, 0.8972, 0.25], ["O", "8f", 0.0713, 0.2496, 0.622], ["O", "8f", 0.114, 0.0393, 0.1464], ["O", "8f", 0.1613, 0.379, 0.1211]], "relaxed_in": "r²SCAN", "starting_structure": "a guess, made by putting other elements into another crystal's structure, with its cell estimated from like compounds, by learned potentials and a fit to DFT's volumes"}, "values": {"refractive_index_at_long_wavelengths": 1.94, "electronic_permittivity": 3.77, "refractive_index_at_589_nm": 2.03, "refractive_index_at_589_nm_by_polarisation": {"at 5° from a": 1.94, "along b": 2.03, "nearly perpendicular to the ab plane": 2.11}, "birefringence_at_long_wavelengths": 0.142, "birefringence_at_589_nm": 0.174, "abbe_number": null, "onset_of_direct_absorption_at_1_per_μm_eV": 2.99, "onset_above_band_gap_eV": 0.69, "onset_of_direct_absorption_at_10_per_μm_eV": 3.74, "direct_absorption_at_589_nm_per_μm": 0, "efficiency_of_an_ideal_solar_cell_0.5_μm_thick_by_direct_absorption_percent": 4.9}, "ground_state": {"method": "r²SCAN", "program": "dft", "energy_above_hull_meV_per_atom": 0, "magnetic_order": "antiferromagnetic"}, "notes_on_the_results": {"notes": ["Every transition is moved up by 1.28 eV, which makes the least direct gap 2.30 eV, as in HSE06. That is also its band gap.", "The transition across r²SCAN's least direct gap is forbidden or nearly so: its Kane energy 2|p|²/m is under 0.01 eV. The first transition at that point whose mean Kane energy is 1 eV or more lies 2.17 eV higher.", "Direct absorption that is under 1 per μm, but can still matter in a thick piece, begins at the least direct gap of 2.30 eV.", "Some polarisation reaches 1 per μm at 2.95 eV, and each has done so by 3.21 eV. But they don't all reach it at once until 3.61 eV.", "Up to 9 eV, the mean ε₂, smoothed by 0.1 eV, has peaks of 4.2 at 4.6 eV, 2.2 at 5.8 eV and 4.4 at 8.7 eV.", "The mean index rises by 0.0821 from 656 to 486 nm, for an Abbe number of 12.5, which doesn't count, since the crystal absorbs at or near those wavelengths.", "Sunlight (AM1.5G) offers 9.0 mA/cm² above the band gap of 2.30 eV, of which a film 500 nm thick on a mirror, with no reflection at its front, absorbs 2.7. With only the radiative loss of a perfect absorber with that gap, a film's efficiency would be 4.9%. That is as uncertain as the absorption near the edge.", "The shift exceeds the gap that it corrects, so the strength of the absorption near the edge is uncertain. Where that absorption is strong, the index is uncertain too, even at long wavelengths. In a magnet one shift for all transitions is crude, and those within an ion's own shell, which colour many such crystals, are missing. If p, d or f levels of Po form a band edge, spin–orbit coupling mixes them, which can brighten a weak or forbidden transition, though not one that parity forbids, and can shrink the spread between polarisations.", "The remaining notes are on the crystal's structure and ground state.", "Without a U, the gap in r²SCAN of a compound with moments on an open d shell can be several times too narrow."]}, "run_times": {"this_property": ["HSE06 single point with band energies (48 atoms, 12 k-points, bands at 6 k-points, spin-polarised): 2.3 min on 32 vCPUs (Intel Xeon).", "r²SCAN single point with independent-particle optics, 2 runs (48 atoms, 72 k-points, spin-polarised): 3.0 min (1 k-point for the optics, 60 empty bands) and 55 min (132 empty bands, k·p interpolation between the k-points) on 16 vCPUs (Intel Xeon).", "Together these used 17 vCPU-hours."]}}